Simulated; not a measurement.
{"formula": "CaSbF5", "space_group": "Cc", "property": "relaxed structure and formation energy", "method": {"name": "r²SCAN", "program": "dft", "known_error": "On oxides and halides in our tests, it missed measured formation enthalpies by 0.07 eV per atom and volumes by 1% on average. Its competing phases and elements may have used any of our builds. Put on one zero, their energies agreed within 0.13 meV per atom in nine of ten, but about one magnetic run in fifty ended in another state."}, "notes": ["The values with spin–orbit coupling rest on a further run, with no atom moved. All the others leave it out.", "The hull is built from a list of measured and predicted phases of these elements, in the same method. Most of those were relaxed by a learned potential and then loosely by DFT, which in a few left the potential's cell as it was.", "A label such as F1 counts that element's sites, in the structure's order.", "The formation energy is relative to fcc Ca, rhombohedral Sb and F₂ molecules.", "The gap of a halide in r²SCAN is typically 25 to 35% too narrow, by our tests."], "structure": {"cell": {"a": 8.475, "b": 6.853, "c": 8.443, "beta": 108.55}, "sites": [["Ca", "4a", 0, 0.004, 0], ["Sb", "4a", 0.013, 0.4553, 0.7748], ["F", "4a", 0.0238, 0.1218, 0.7555], ["F", "4a", 0.2315, 0.4983, 0.9798], ["F", "4a", 0.2615, 0.0775, 0.1513], ["F", "4a", 0.4439, 0.1604, 0.4586], ["F", "4a", 0.4496, 0.2149, 0.8578]], "relaxed_in": "r²SCAN", "before_relaxation": {"source": "a calculated one from the Materials Project", "space_group": "P1", "cell": {"a": 5.857, "b": 5.908, "c": 8.549, "alpha": 69.97, "beta": 70.15, "gamma": 73.48}, "sites": [["Ca", "1a", 0, 0, 0], ["Ca", "1a", 0.0087, 0.9911, 0.5028], ["Sb", "1a", 0.459, 0.5405, 0.7312], ["Sb", "1a", 0.5529, 0.4548, 0.2275], ["F", "1a", 0.1361, 0.8818, 0.7498], ["F", "1a", 0.2071, 0.2995, 0.8232], ["F", "1a", 0.2696, 0.6903, 0.1284], ["F", "1a", 0.3056, 0.2087, 0.3325], ["F", "1a", 0.3421, 0.6456, 0.5142], ["F", "1a", 0.6538, 0.3288, 0.0155], ["F", "1a", 0.7041, 0.2675, 0.627], ["F", "1a", 0.7403, 0.7449, 0.5704], ["F", "1a", 0.7456, 0.7436, 0.0622], ["F", "1a", 0.8938, 0.1263, 0.2495]]}}, "values": {"formation_energy_eV_per_atom": -3.176, "energy_above_hull_meV_per_atom": 61, "cohesive_energy_eV_per_atom": 4.46, "band_gap_eV": 5.18, "gap_is_direct": false, "least_direct_gap_eV": 5.2, "density_g_per_cm3": 3.67, "volume_Å3_per_atom": 16.6, "magnetic_order": "none", "formation_energy_with_spin_orbit_eV_per_atom": -3.169, "band_gap_with_spin_orbit_eV": 5.14, "least_direct_gap_with_spin_orbit_eV": 5.15, "dimensions_of_bonding": 3, "is_polar": true, "nearest_neighbours_Å": {"Sb–F": 1.99, "Ca–F": 2.23}, "neighbours": {"Ca": "6 F at 2.23 to 2.35 Å", "Sb": "5 F at 1.99 to 2.30 Å", "F1": "2 Ca at 2.27 and 2.28 Å and 1 Sb at 2.30 Å", "F2, F3, F4 and F5": "1 Sb at 1.99 to 2.12 Å and 1 Ca at 2.23 to 2.35 Å"}, "shortest_distances_of_other_pairs_Å": {"Ca–Sb": 3.65}, "lowest_mixture_of_other_formulas": [{"formula": "SbF3", "space_group": "Ama2", "share_of_atoms": 0.571, "formation_energy_eV_per_atom": -2.482, "structure_is_from": "the Materials Project"}, {"formula": "CaF2", "space_group": "Fm-3m", "share_of_atoms": 0.429, "formation_energy_eV_per_atom": -4.245, "structure_is_from": "the Materials Project"}], "energy_above_that_mixture_meV_per_atom": 61}, "notes_on_the_results": {"notes": ["DFT reaches this structure both by itself and after a learned potential has taken the relaxation's first steps. No distortion of lower symmetry was looked for, except any that an order of spins or orbitals brings, so the crystal may be unstable against one.", "The crystal's relaxation began in space group P1 with 14 atoms in the primitive cell, and ended within 0.03 Å of the higher symmetry of space group Cc.", "Through its 6 F, Ca shares an edge with 1 Sb, and corners with 2 Ca (Ca–F–Ca 136°) and 4 Sb. Through its 5 F, Sb shares an edge with 1 Ca, and corners with 4 Ca.", "Another structure of this formula, one from the Materials Project in space group Cmcm, lies 51 meV per atom below the crystal. That structure has a formation energy of −3.226 eV per atom and 13.8 Å³ per atom, and is listed with 28 atoms in its primitive cell. On its own mesh of k-points, that structure's gap is 5.5 eV in r²SCAN.", "No moments survive from a start with parallel spins.", "The band gap is indirect, from the zone-boundary point k = (1, 0, 0) to the zone-boundary point k = (0.5, 0.5, 0). The least direct gap lies at the zone-boundary point k = (0.5, 0.5, 0). Here k is in the reciprocal axes of the conventional cell."]}, "run_times": {"relaxation_and_ground_state": ["The learned potential PET-MAD, first guess at the structure, which DFT may not use (14 atoms): 11 s on 4 vCPUs (AMD EPYC).", "r²SCAN single point (14 atoms, 60 k-points, spin-polarised): 10 s on 16 vCPUs (AMD EPYC).", "r²SCAN single point, 2 runs (14 atoms): 7 s (32 k-points) and 23 s (40 k-points, spin-polarised) on 4 vCPUs.", "r²SCAN relaxation, 2 runs (14 atoms): 6 s (32 k-points, 2 steps) and 13 s (60 k-points, 12 steps) on 16 vCPUs (AMD EPYC).", "r²SCAN relaxation, 2 runs (14 atoms): 36 s (196 k-points, 2 steps) and 50 s (24 k-points, 10 steps) on 4 vCPUs (Intel Xeon).", "r²SCAN single point with band energies, 3 runs (14 atoms, 48 k-points): from 32 s (bands at 99 k-points) to 59 s (bands at 188 k-points) on 4 vCPUs (Intel Xeon 6975P-C), summing to 2.0 min.", "r²SCAN+SOC single point with band energies (14 atoms, 32 k-points, bands at 14 k-points): 58 s on 4 vCPUs (Intel Xeon 6975P-C).", "Together these used 28 vCPU-minutes."]}}